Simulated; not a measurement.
{"fragment": "SiHCl3", "formula": "SiHCl3", "covered_by": "PF3*, 5 in the cell, or 3.7 a nm²", "face": "Mo₃Si(110)", "about": "Part of a network of reactions for the thermal atomic layer deposition of Mo3Si on itself. The slab was cut from the crystal at rev-vdW-DF2's lattice (a = 4.891 Å), and is 6.7 Å thick, with its lowest 44% of atoms held and Si outermost. In rev-vdW-DF2 it had the lowest surface energy of 15 endings of 5 low-index faces that aren't polar, each in its smallest cell, at chemical potentials midway between those of the film's equilibria with its two neighbouring solids. In rev-vdW-DF2's tests of this slab with Cl, CO and an adatom, a finer k-mesh than the energies' moved an energy of adsorption by up to 0.008 eV (0.5%), a wider cell (where the site was the same) by 0.005 eV (0.3%), and more held layers by 0.05 eV (3.1%), where the percentages are of those energies' mean size.", "method": "Plane-wave PAW DFT in our DFT code. rev-vdW-DF2 made the structures and vibrations, from starts that learned potentials proposed, and r²SCAN+rVV10, optB88-vdW and RPBE are single points on those structures. optB88-vdW is close kin to rev-vdW-DF2, so their agreement shows little. RPBE has no dispersion, so it binds large fragments too weakly, to the slab and to each other. A star marks what is adsorbed. Energies are electronic, with no zero-point energy unless they say so. PET-MAD ran with D3 dispersion. The slab is Mo48Si24, with its lowest 32 atoms held, in a cell of 1.35 nm² by 25 Å, with a dipole correction. Its k-mesh is 2×2 shifted for structures and 3×3 shifted for energies, which are extrapolated from a Gaussian smearing of 0.2 eV. Each energy had a search for lower electronic states. rev-vdW-DF2's also tested for a magnet, and the other methods have spin only where it found one. In a bond or a structure the slab's atoms are marked (s) and the layer's (l), and z is from the slab's highest atom under the layer alone. Atoms count as bonded within 1.22 times the sum of their covalent radii plus 0.1 Å, and hollows of different stacking aren't told apart. Wavenumbers are with the slab held still, so by the reduced mass the stretch of a bond to one of its atoms is too low, by up to about half where that atom is much the lighter. The layer is held still too, so the stretch of a heavy atom's bond to one of its light atoms can be several times too low. The layer's copies are spectators, and whatever the equation names is added to them. Every structure has that same count, which stay whole on the slab but are arranged anew, and its energy is taken against the layer alone, as its own search arranged it, which needn't be the lowest way. What is added can squeeze the spectators into the rest of a small cell, which can cost more than on a wide face at this coverage. Only a metal atom that is added, bare or in a complex, may bond to spectators, and not if one of its ligands is their like. Any other bond to one counts as another species, and so as another step. Whether such a layer would form, or last at a process's temperature, isn't tested here.", "the_layer_alone_in_rev-vdW-DF2": {"copies_by_their_bonds": {"P to 1 Mo": 5}}, "known_errors": ["Against 9 binding energies of H, O and small molecules on Ru, Rh and Ir, derived from measurements, the mean absolute error was 0.33 eV (29% of the mean size) in rev-vdW-DF2, 0.49 (43%) in r²SCAN+rVV10, 0.33 (29%) in optB88-vdW and 0.29 (25%) in RPBE. In rev-vdW-DF2, all of them were too strong. RPBE's error is mostly that of NH₃ and two alkanes, which it binds too weakly or not at all. In rev-vdW-DF2, 7 differences between them of over 0.2 eV (0.61 on average) were 25% off, and 100% had the right sign. So rev-vdW-DF2 missed our pass mark (0.2 eV and 25%, with differences under 50% off and 85% right in sign). Trends between faces are barely tested. No measured case had a halogen, a precursor or a large ligand, or was on Mo or a compound.", "That check is of clean faces. Among spectators only two values were checked, water's binding among O on Ru and CO's barrier to burning among O on Rh (with 0.44 of a layer, against the measured 0.5), and the mean absolute error was 0.18 eV (20% of the mean size) in rev-vdW-DF2, 0.33 (37%) in r²SCAN+rVV10, 0.18 (21%) in optB88-vdW and 0.27 (30%) in RPBE. These are too few for a pass.", "A lower arrangement may exist. A fragment that is no step's reactant has seldom had such a start.", "Of 161 random states and tops on covered faces, a search twice as long from another seed found one lower by over 0.1 eV for 29 (18%), by 1.12 eV at most, and only a higher one for 25. It found one for 1 of the 2 that had none.", "In 14 random cases with no spin in the narrower cells, VASP's r²SCAN+rVV10 gave the saddles' heights over their two ends within 0.008 eV of this program's on average (1.0% of their mean size), and 0.04 eV at worst."], "search": "The learned potential PET-MAD relaxed 56 starts, and then 32 changes to the lowest. The starts brought the free molecule down onto the layer or into a hole in it, or took its poses from the clean face, so a lower form may lie behind a barrier. Some were set aside, as a spectator rose out of contact with the slab (5 starts); it broke up (1 start). Another learned potential relaxed the lowest again. DFT relaxed 4 of the proposed structures.", "reaction": "SiHCl3(g) → SiHCl3*", "its_energy_eV": {"covered": {"rev-vdW-DF2": -0.55, "r²SCAN+rVV10": -0.62, "optB88-vdW": -0.73, "RPBE": 0.54, "range": "1.27 eV, 208% of their mean size (0.18 eV without RPBE)", "signs": "differ, but only by RPBE's"}, "clean": {"rev-vdW-DF2": -0.49, "r²SCAN+rVV10": -0.52, "optB88-vdW": -0.56, "RPBE": 0.21}}, "rise_from_the_clean_face_eV": {"rev-vdW-DF2": -0.06, "r²SCAN+rVV10": -0.1, "optB88-vdW": -0.17, "RPBE": 0.33, "range": "0.50 eV, 303% of their mean size (0.11 eV without RPBE)", "signs": "differ, but only by RPBE's"}, "in_rev-vdW-DF2": {"bonded": "no bond to the slab", "bonded_on_the_clean_face": "H to 1 Mo", "bonds_to_the_slab_Å": "none, and the nearest contact is 2.77 Å", "own_bonds_Å": {"Cl1–Si2": 2.05, "Si2–H3": 1.49, "Si2–Cl4": 2.04, "Si2–Cl5": 2.05}, "bader_charge_e": 0.01, "bader_charges_e": {"Cl1": -0.72, "Si2": 2.79, "H3": -0.62, "Cl4": -0.71, "Cl5": -0.72}, "work_function_eV": {"the_layer_alone": 5.36, "with_it": 5.32}, "wavenumbers_cm-1": "25 38 48 50 65 66 168 169 238 460 559 576 757 760 2093", "to_the_nearest_spectators_Å": ["Cl1–F(l) 3.19", "Cl1–F(l) 3.25", "Cl5–F(l) 3.26"], "structure_Å": "Cl1 0.00 0.00 3.07; Si2 0.69 -1.93 3.20; H3 0.14 -2.71 2.06; Cl4 0.11 -2.73 4.98; Cl5 2.73 -1.93 3.07; F(l) 2.22 2.27 2.76; F(l) -3.11 -0.94 2.85; F(l) 2.89 -5.18 2.85"}, "notes": ["SiHCl3* is bound differently on the clean face (H to 1 Mo), so the two faces' values are of unlike states."], "run_times": ["a search for a fragment's layers with the learned potential PET-MAD (120 atoms): 2,661 s on 16 vCPUs (AMD EPYC).", "anneals by molecular dynamics, and relaxations with a learned potential, and not DFT (92 atoms): 115 s on one shared H100.", "relaxations with a learned potential, and not DFT, 2 runs (92 to 97 atoms): 2 s each on one shared H100.", "rev-vdW-DF2 relaxation of a slab in our DFT code, 9 runs (92 to 97 atoms): 112 to 459 s each on 16 vCPUs (AMD EPYC, Intel Xeon).", "rev-vdW-DF2 single point on a slab in our DFT code, with a search for lower electronic states, 4 runs (92 to 97 atoms): 53 to 1,037 s each on 16 vCPUs (AMD EPYC, Intel Xeon).", "a search for a fragment's poses with the learned potential PET-MAD (77 atoms): 608 s on 16 vCPUs (AMD EPYC).", "a search for a fragment's poses among spectators with the learned potential PET-MAD (97 atoms): 442 s on 16 vCPUs (AMD EPYC).", "r²SCAN+rVV10 single point on a slab in our DFT code, with a search for lower electronic states, 2 runs (92 to 97 atoms): 255 to 503 s each on 16 vCPUs (AMD EPYC, Intel Xeon).", "optB88-vdW single point on a slab in our DFT code, with a search for lower electronic states, 2 runs (92 to 97 atoms): 50 to 302 s each on 16 vCPUs (AMD EPYC, Intel Xeon).", "RPBE single point on a slab in our DFT code, with a search for lower electronic states, 2 runs (92 to 97 atoms): 51 to 54 s each on 16 vCPUs (AMD EPYC).", "rev-vdW-DF2 force constants of an adsorbate by finite differences in our DFT code (97 atoms): 629 s on 16 vCPUs (AMD EPYC)."]}